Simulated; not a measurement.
{"formula": "RhAl", "space_group": "Pm-3m", "property": "relaxed structure and ground state", "method": {"name": "r²SCAN", "program": "dft", "in_general": "The crystal is relaxed with density functional theory in a plane-wave PAW code, using r²SCAN, a meta-GGA functional, with spin. DFT starts from a learned potential's guess (PET-MAD or PET-OMat) where that lies near the starting structure, and from the starting structure too where the guess goes far. A few collinear magnetic orders are tried wherever a moment survives, and the relaxation keeps the starting symmetry unless such an order lowers it. All this is at 0 K, for perfectly ordered crystals, without zero-point energy, spin–orbit coupling, a Hubbard U or long-range dispersion forces."}, "structure": {"cell": {"a": 2.978}, "sites": [["Rh", "1a", 0, 0, 0], ["Al", "1b", 0.5, 0.5, 0.5]], "relaxed_in": "r²SCAN", "starting_structure": "a calculated one from the Materials Project", "before_relaxation": {"space_group": "Pm-3m", "cell": {"a": 2.977}, "sites": [["Rh", "1a", 0, 0, 0], ["Al", "1b", 0.5, 0.5, 0.5]]}}, "values": {"volume_Å3_per_atom": 13.2, "density_g_per_cm3": 8.17, "formation_energy_eV_per_atom": -1.166, "cohesive_energy_eV_per_atom": 5.68, "band_gap_eV": 0.0, "magnetic_order": "none"}, "notes_on_the_results": {"notes": ["Relaxed RhAl: space group Pm-3m, 2 atoms in the primitive cell, 13.20 Å³ per atom, 8.17 g/cm³", "Neighbours: Rh has 8 Al at 2.58 Å and 6 Rh at 2.98 Å. Al has 8 Rh at 2.58 Å and 6 Al at 2.98 Å.", "Formation energy: −1.166 eV per atom, from fcc Rh (space group Fm-3m) and fcc Al (space group Fm-3m).", "Cohesive energy: 5.68 eV per atom, from free atoms. The elements' own are Rh 5.44, Al 3.59. The calculated values leave out spin–orbit coupling, which lowers the cohesive energy of this crystal by 0.09 eV per atom, to 5.59. That estimate has only the changes in the elements' own cohesive energies.", "Magnetism: no moments. No lower state came from starting with parallel spins.", "Band gap (r²SCAN): none, so it is a metal. The density of states at the Fermi level, averaged over about 0.1 eV, is 0.22 per eV per atom."]}, "run_times": {"this_calculation": ["r²SCAN single point, 4 runs (2 atoms): from 2 s (2,048 k-points, light settings) to 8 s (2,048 k-points, spin-polarised, light settings) on 4 vCPUs, summing to 19 s.", "r²SCAN relaxation, 2 runs (2 atoms): 4 s (8,788 k-points, 4 steps) and 5 s (3,456 k-points, 5 steps) on 4 vCPUs.", "r²SCAN single point with band energies (2 atoms, 13×13×13 k-mesh, bands at 288 k-points): 3 s on 4 vCPUs (Intel Xeon 6975P-C).", "Together these used 2.1 vCPU-minutes."]}}